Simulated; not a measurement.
{"formula": "Pt3Cd", "space_group": "Cmmm", "property": "Raman spectrum", "method": {"name": "harmonic modes at Γ, from force constants by perturbation theory in r²SCAN", "program": "The DFT code, with our own scripts for the modes and their symmetries", "known_error": "In our tests on 8 metals, half of 23 measured Raman lines were met within 2.1%, but three were 13 to 15% off."}, "notes": ["The k-points can move a metal's low modes far: in our tests a denser mesh raised one by half in one metal, and made a large imaginary one real in another.", "The values leave out spin–orbit coupling."], "caution": "The crystal's structure or ground state is in some doubt; see the notes after the results.", "structure": {"cell": {"a": 5.767, "b": 7.823, "c": 2.838}, "sites": [["Pt", "2a", 0, 0, 0], ["Pt", "4f", 0.25, 0.25, 0.5], ["Cd", "2b", 0.5, 0, 0]], "relaxed_in": "r²SCAN", "starting_structure": "a calculated one from the Materials Project"}, "values": {"lines_allowed_by_symmetry": 0, "strongest_line_cm-1": null, "strongest_line_percent_of_area": null, "strongest_line_efficiency_1e-9_per_cm_per_sr": 0, "total_efficiency_1e-9_per_cm_per_sr": 0, "lines": [], "optical_modes_by_where_symmetry_allows_them": {"infrared": "2B1u + 3B2u + 3B3u", "neither Raman nor infrared": "Au"}}, "ground_state": {"method": "r²SCAN", "program": "dft", "energy_above_hull_meV_per_atom": 0, "magnetic_order": "none"}, "notes_on_the_results": {"notes": ["There is no first-order Raman line. Weaker scattering by pairs of phonons isn't calculated.", "A separate calculation of its harmonic spectrum, by frozen waves, found no imaginary mode at its own wavevectors.", "The remaining notes are on the crystal's structure and ground state.", "Only estimates put some other structures of this formula higher, so one may still be lower. They rest partly on a stored DFT result in the DFT code's r²SCAN, and partly on a structure that a learned potential relaxed, and DFT didn't."]}, "run_times": {"this_property": ["r²SCAN DFPT Γ-point phonons with their ground state (4 atoms, 3,072 k-points): 9.1 min on 16 vCPUs (Intel Xeon)."]}}